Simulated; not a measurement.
{"formula": "PdN2O2", "space_group": "R-3m", "property": "Bader charges", "method": {"name": "r²SCAN+rVV10, with Bader's analysis of the density", "program": "our DFT code", "known_error": "In our tests on over 100 crystals, our DFT code's and VASP's mean charges of an element differed by 0.01 e in the median, and by about 0.3 e at most, in perchlorates, where our DFT code's match a calculation with all the electrons."}, "notes": ["A Bader charge is not an oxidation state: in a salt it's usually smaller, and in an alloy it also counts how the atoms share the space.", "Our own script averages the atoms' charges, and gives any maximum of the density on a bond between two like atoms of a non-metal or metalloid to those atoms.", "The remaining notes are on the crystal's structure and ground state.", "In our tests on compounds of Rh, Ir, Pd, Pt or Au with oxygen or a halogen, the gap in r²SCAN+rVV10 was typically 30 to 50% narrower than HSE06's, which may itself be too wide."], "values": {"mean_charges_e": {"Pd": 1.49, "N": 0.0, "O": -0.74}, "mean_basin_volumes_Å3": {"Pd": 11.8, "N": 14.8, "O": 12.3}}, "structure": {"cell": {"a": 3.072, "c": 24.232}, "sites": [["Pd", "3a", 0, 0, 0], ["N", "6c", 0, 0, 0.4774], ["O", "6c", 0, 0, 0.2939]], "relaxed_in": "r²SCAN+rVV10", "starting_structure": "a calculated one from the Alexandria database"}, "ground_state": {"method": "r²SCAN+rVV10", "program": "our DFT code", "energy_above_hull_meV_per_atom": 71, "magnetic_order": "none"}, "run_times": {"this_property": ["Our DFT code, r²SCAN+rVV10 single point with Bader charges (5 atoms, 722 k-points): 9 s on 4 vCPUs (AMD EPYC)."]}}